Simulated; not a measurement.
{"formula": "FeTc3O12", "space_group": "R3c", "property": "electric field gradients and quadrupole couplings", "method": {"name": "r²SCAN", "program": "dft", "known_error": "In our tests on 74 crystals, none a known magnet or with a U, 83 quadrupole couplings lay typically 10% from the measured ones, but small ones can be far off, and in four salts with nearly degenerate d orbitals Fe's Mössbauer splittings were mostly 1.6 to 3 times too large."}, "notes": ["The gradients are for atoms at rest. Vzz is the tensor's principal value of largest size. A coupling is the size of eQVzz/h, for the isotope's tabulated quadrupole moment Q (Stone, IAEA, INDC(NDS)-0833, 2021). A site's number counts its element's sites in the structure's order.", "The gradients are those of the magnetic state, whose order, uneven filling of the orbitals or slight distortion can give a site a gradient or an asymmetry that the structure's symmetry forbids. Where it makes a site's atoms differ, the largest is given. An NQR line leaves out the hyperfine field of that order, which would split it.", "The remaining notes are on the crystal's structure and ground state.", "r²SCAN can choose the wrong magnetic order, or give one to a crystal that really has none."], "caution": "The crystal's structure or ground state is in some doubt; see the notes after the results.", "values": {"sites": {"Fe": {"Vzz_1e21_V_per_m2": -0.8, "asymmetry": 0.0}, "Tc": {"Vzz_1e21_V_per_m2": -3.77, "asymmetry": 0.32, "isotope": "99Tc", "quadrupole_coupling_size_MHz": 11.8, "highest_NQR_line_MHz": 1.95}, "O1": {"Vzz_1e21_V_per_m2": 5.9, "asymmetry": 0.48, "Vzz_axis": "towards a neighbouring Tc", "isotope": "17O", "quadrupole_coupling_size_MHz": 3.65, "highest_NQR_line_MHz": 1.05}, "O2": {"Vzz_1e21_V_per_m2": -3.23, "asymmetry": 0.49, "Vzz_axis": "at 80° to its shortest bond (to Tc)", "isotope": "17O", "quadrupole_coupling_size_MHz": 2.0, "highest_NQR_line_MHz": 0.575}, "O3": {"Vzz_1e21_V_per_m2": -2.88, "asymmetry": 0.45, "Vzz_axis": "at 81° to its shortest bond (to Tc)", "isotope": "17O", "quadrupole_coupling_size_MHz": 1.78, "highest_NQR_line_MHz": 0.516}, "O4": {"Vzz_1e21_V_per_m2": 6.19, "asymmetry": 0.45, "Vzz_axis": "towards a neighbouring Tc", "isotope": "17O", "quadrupole_coupling_size_MHz": 3.83, "highest_NQR_line_MHz": 1.11}}}, "structure": {"cell": {"a": 8.497, "c": 27.601}, "sites": [["Fe", "6a", 0, 0, 0], ["Tc", "18b", 0.0097, 0.3043, 0.0904], ["O", "18b", 0.0754, 0.218, 0.0414], ["O", "18b", 0.1915, 0.3936, 0.2913], ["O", "18b", 0.1748, 0.4206, 0.4029], ["O", "18b", 0.1993, 0.4511, 0.1252]], "relaxed_in": "r²SCAN", "starting_structure": "a calculated one from the Alexandria database"}, "ground_state": {"method": "r²SCAN", "program": "dft", "energy_above_hull_meV_per_atom": 0, "magnetic_order": "antiferromagnetic"}, "notes_on_the_results": {"notes": ["By Löwdin's projections, O1's p orbital along the axis of Vzz holds 1.51 electrons, and the two across it 1.68 each on average; O2's p orbital along the axis of Vzz holds 1.60 electrons, and the two across it 1.50 each on average; O4's p orbital along the axis of Vzz holds 1.50 electrons, and the two across it 1.67 each on average. These counts move charge from anions to cations, so they compare only between sites with like neighbours, and to about 0.03 electron. In our tests an imbalance of under 0.2 electron followed the gradient poorly.", "The remaining notes are on the crystal's structure and ground state.", "Without a U, the gap in r²SCAN of a compound with moments on an open d shell can be several times too narrow."]}, "run_times": {"this_property": ["r²SCAN single point with electric field gradients (32 atoms, 108 k-points, spin-polarised): 95 s on 16 vCPUs (Intel Xeon).", "r²SCAN single point (32 atoms, 108 k-points, spin-polarised): 1.9 min on 16 vCPUs (Intel Xeon).", "Together these used 56 vCPU-minutes."]}}